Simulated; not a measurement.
{"formula": "Zr4PdZn3", "space_group": "P4/mmm", "property": "orbital make-up of the electronic states", "method": {"name": "r²SCAN, with Löwdin's projections of the states", "program": "our DFT code", "known_error": "In our tests on 61 crystals, our DFT code and VASP agreed within 0.05 eV on a centre and 1 point on a share nine times in ten, but another choice of orbitals often changes a share by 10 to 60% of itself, and typically moves a centre by 0.1 eV, or by 0.3 for an early metal's d and 0.7 for a metal's p."}, "notes": ["Our DFT code projects the states on free atoms' orbitals, made orthogonal by Löwdin's method, and our own script averages over energy, so counts and shares are approximate.", "A shell's centre is the mean energy of the middle 80% of its filled states, over all its element's atoms, and its marks are the means around their 10% and 90% points. Its count includes its share of the bonds, so a formally empty shell has one too.", "In our tests against measurement (in arXiv:1505.05245 and arXiv:2007.11150), r²SCAN put the d states of Zn and Cd 1.6 to 3.2 eV too high.", "Energies are from the Fermi level, and states are counted down to −12 eV, or −17 for Zr 4d and Zn 3d. A shell may have gaps between its marks, so its centre is a mean and needn't be a level. Weight in a distant band can pull a mark far out, and the centre too.", "Densities of states are of both spins, and are converged to about 5%, except beside narrow peaks and in dips. Those at the Fermi level are averaged over about 0.1 eV, so beside a steep edge they take in its tail.", "The rest of the states lies in shells that aren't named, such as most elements' outer s, or in no orbital, as between the atoms. Most metals' empty p shells aren't projected on, so their neighbours' counts and shares take in part of that weight."], "caution": "The crystal's structure or ground state is in some doubt; see the notes after the results.", "structure": {"cell": {"a": 3.326, "c": 13.293}, "sites": [["Zr", "2g", 0, 0, 0.1259], ["Zr", "2g", 0, 0, 0.3755], ["Pd", "1c", 0.5, 0.5, 0], ["Zn", "1d", 0.5, 0.5, 0.5], ["Zn", "2h", 0.5, 0.5, 0.2515]], "relaxed_in": "r²SCAN", "starting_structure": "a calculated one from the Alexandria database"}, "values": {"filled_shells": {"Zr 4d": {"electrons_per_atom": 3.4, "centre_eV": -1.96, "lower_mark_eV": -5.0, "upper_mark_eV": -0.4}, "Pd 4d": {"electrons_per_atom": 9.2, "centre_eV": -3.86, "lower_mark_eV": -4.7, "upper_mark_eV": -2.4}, "Zn 3d": {"electrons_per_atom": 9.9, "centre_eV": -7.41, "lower_mark_eV": -7.6, "upper_mark_eV": -7.2}}, "states_at_the_fermi_level_per_eV_per_atom": 0.49, "mean_states_per_eV_per_atom_in_ranges_from_the_fermi_level": {"−1.5 to 0 eV": 0.73, "−0.3 to 0 eV": 0.56, "0 to 0.3 eV": 0.67, "0 to 1.5 eV": 0.83}, "shares_at_the_fermi_level_percent": {"Zr 4d": 71, "Pd 4d": 8, "Zn 3d": 1, "the rest": 20}, "states_at_the_fermi_level_per_eV_per_atom_of_its_element": {"Zr 4d": 0.71, "Pd 4d": 0.34, "Zn 3d": 0.007}}, "ground_state": {"method": "r²SCAN", "program": "our DFT code", "energy_above_hull_meV_per_atom": 34, "magnetic_order": "ferromagnetic", "kind_of_order_is_decided_in_this_method": false}, "notes_on_the_results": {"notes": ["Within 1.5 eV of the Fermi level the density of states, per eV and atom and averaged over about 0.1 eV, is highest (1.04) at −0.90 eV. It stays above half of that from −2.23 to −0.18 eV, which reaches beyond those 1.5 eV. Within 1.5 eV of the Fermi level it is lowest (0.48) at −0.10 eV.", "The remaining notes are on the crystal's structure and ground state.", "The magnetic order is undecided, since the lowest states are too close to rank with confidence. DFT often gives a metal weak moments that the real one lacks, so this one's may not be real."]}, "run_times": {"this_property": ["Our DFT code, r²SCAN single point with density of states (8 atoms, 363 k-points, 2,000-point k-mesh for the density of states, spin-polarised): 31 s on 16 vCPUs (AMD EPYC)."]}}